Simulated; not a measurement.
{"formula": "Y6CuZn5", "space_group": "Immm", "property": "optical response and colour of a metal", "method": {"name": "r²SCAN", "program": "dft", "known_error": "In our tests on 21 metals, its reflectance near 633 nm missed the measured one by 4 percentage points in the median, but by 19 to 28 in copper, TiN and AuAl₂, and in an earlier test by 38 in VN."}, "notes": ["The spectrum is that of independent particles, without local fields or spin–orbit coupling. The free electrons' damping isn't calculated, but taken as 0.1 eV. The transitions between bands are smeared by 0.1 eV, and their lifetimes, which would smooth peaks and dips, are left out.", "A reflectance is a flat surface's at normal incidence, and the colour is that of its mirror reflection in daylight. They and ε are means over polarisations. The film is free-standing and has that mean ε, and the sunlight is AM1.5G. The sphere is far smaller than the wavelength, and a value for a range is a mean over photon energy. The dip is the lowest clear local minimum from 390 to 750 nm, and its place is only rough.", "The lowest plasmon is taken as the first energy at which ε₁ rises through zero with an ε₂ under 2, or under 5 if that zero is sharp. The strongest peak of energy loss can lie far higher. Over 8 eV ε₁ often grazes zero, so the plasmon can be many eV wide, and another zero could have counted. Its energy hasn't been tested against measurement."], "values": {"unscreened_plasma_energy_of_free_electrons_eV": 3.64, "least_unscreened_plasma_energy_over_polarisations_eV": 3.55, "polarisation_of_plasmon_and_onset": "none, as they are those of the mean ε", "lowest_plasmon_eV": 12.65, "interband_onset_eV": null, "reflectance_percent": {"450 nm": 47, "550 nm": 47, "633 nm": 48, "650 nm": 48}, "permittivity_at_633_nm": {"ε1": 1.9, "ε2": 16}, "dip_in_reflectance": {"wavelength_nm": 400, "reflectance_percent": 44}, "interband_ε2": {"0.5 eV": 25, "0.75 eV": 15, "1 eV": 15, "1.25 eV": 16, "1.5 eV": 17, "2 eV": 16, "3 eV": 12, "5 eV": 4.8}, "colour_CIELAB": {"L*": 74, "a*": 1, "b*": 1, "C*": 1}, "sunlight_absorbed_by_an_opaque_piece_percent": 48, "daylight_through_a_10_nm_film_percent": 30, "width_of_hyperbolic_range_eV": 0.0, "absorption_of_a_small_sphere_in_water_um2_per_um3": {"400 to 700 nm": 17, "700 to 1350 nm": 7.8}, "mean_interband_ε2_from_800_to_2500_nm": 16}, "structure": {"cell": {"a": 5.017, "b": 7.097, "c": 15.06}, "sites": [["Y", "4g", 0, 0.2453, 0], ["Y", "8l", 0, 0.2526, 0.3353], ["Cu", "2b", 0, 0.5, 0.5], ["Zn", "2c", 0.5, 0.5, 0], ["Zn", "4i", 0, 0, 0.1703], ["Zn", "4j", 0.5, 0, 0.3323]], "relaxed_in": "r²SCAN", "starting_structure": "a calculated one from the Alexandria database"}, "ground_state": {"method": "r²SCAN", "program": "dft", "energy_above_hull_meV_per_atom": 7, "magnetic_order": "none"}, "notes_on_the_results": {"notes": ["The free electrons' plasma energy is 3.64 eV (3.6 along a, 3.8 along b and 3.5 along c). The mean ε₁ first rises through zero at 1.16 eV, but with an ε₂ of 16 that is too damped to count as a plasmon. The lowest zero that is sharp, or has little loss, is the plasmon at 12.65 eV.", "Up to 8 eV, the mean ε₂ of the transitions between bands has a local peak of 5.9 at 6.6 eV. It is already over 1 at 0.3 eV, the lowest energy that is looked at, so no onset is given. A clear window, in which it stays under 1 just above the plasmon, is looked for only where the plasmon lies under 5 eV.", "The absorption of a small sphere of it in water has no strong, clear peak between 0.5 and 5 eV, but rises to 111 μm² per μm³ by 5 eV. The sphere's plasmon needs ε₁ near −3.5 and a small ε₂."]}, "run_times": {"this_property": ["r²SCAN single point with independent-particle optics (12 atoms, 240 k-points, 120-point k-mesh for the optics, 180 bands, k·p interpolation between the k-points): 2.6 min on 4 vCPUs (AMD EPYC)."]}}